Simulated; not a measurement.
{"formula": "TiS2", "space_group": "P-3m1", "property": "point defect", "of": {"defect": "O on S's site"}, "method": {"name": "DD-RSH-CAM supercell at one k-point, with the atoms held where r²SCAN+rVV10 left them after a search in PBEsol, and corrected for its size", "program": "VASP 6.6.1, with our DFT code for the band gap and the permittivities, and pydefect 0.10.1 for the correction", "known_error": "This sort of defect wasn't checked systematically, but donors' levels deeper than 0.1 eV were 0.4 eV from measured ones on average, and anion vacancies' 0.2 eV."}, "notes": ["Charges from +2 to −2 were calculated, in a supercell of 54 atoms whose images lie 10.2 Å apart. There, at one mean-value k-point, away from Γ, VASP relaxed 14 defect structures with PBEsol, and then, with r²SCAN+rVV10, the best at each charge that the defect held. A relaxation stops, often at its first step in the second functional, once it is predicted to gain under 4 meV more in the first or 8 meV in the second, and that gain is counted. One that runs out of steps may have up to 50 meV left. The size correction (after Kumagai and Oba) uses a static permittivity of 9 to 163 by axis.", "VASP then ran DD-RSH-CAM on one of the defect's structures and on the perfect cell, with the atoms held. Those are the states that were stable in r²SCAN or might become so, and the hybrid hasn't tested any other charge. The valence-band top is the perfect cell's highest level, moved by r²SCAN's step from its k-point to the true top, and the gap of 0.6 eV is DD-RSH-CAM's by our DFT code. DD-RSH-CAM's share of exact exchange falls from 100% at short range to 6% at long range, which is the inverse of the crystal's electronic permittivity, and is half way between at 0.4 Å. Where a band edge is made of d levels whose shell isn't full, DD-RSH-CAM's gap can be far too wide: by 1 to 3 eV in the monoxides from MnO to NiO (Liu et al., 2020, J. Phys.: Condens. Matter 32, 015502). In our tests it is 0.7 eV too wide in TiO₂, whose shell is empty, and in LiCoO₂, whose cobalt has no moment, it is 6.5 eV where HSE06 gives 4.2.", "An electron that might trap itself beside it wasn't sought. Only the nearest neighbours are listed, so longer bonds may be left out."], "caution": "The crystal's structure or ground state is in some doubt; see the notes after the results.", "structure": {"cell": {"a": 3.411, "c": 5.74}, "sites": [["Ti", "1a", 0, 0, 0], ["S", "2d", "1/3", "2/3", 0.2448]], "relaxed_in": "r²SCAN+rVV10", "starting_structure": "a measured one from the Crystallography Open Database"}, "values": {"host_band_gap_eV": 0.63, "stable_charges": [0], "transition_levels": []}, "ground_state": {"method": "r²SCAN+rVV10", "program": "our DFT code", "energy_above_hull_meV_per_atom": 0, "magnetic_order": "none"}, "notes_on_the_results": {"notes": ["The defect is neutral at every Fermi level, with no level found in the gap. No positive state was found to be stable in the gap. No negative state was found to be stable in the gap.", "Counting from the valence-band top, the study from r²SCAN+rVV10's energies, in HSE06's gap of 0.6 eV, has no level in the gap.", "At a charge of 0, it has 3 Ti at 1.97 Å, where S had 3 Ti at 2.42 Å, and lies 0.7 Å off the site.", "The remaining notes are on the crystal's structure and ground state.", "In r²SCAN+rVV10, a gap as narrow as this crystal's is often half the real one, or less."]}, "run_times": {"this_property": ["Our DFT code, r²SCAN DFPT permittivity and Born charges with their ground state (3 atoms, 847 k-points, 1,372-point k-mesh for the density and further k-points of its own for the field's response): 52 s on 4 vCPUs (AMD EPYC).", "Our DFT code, RPA@r²SCAN dielectric matrix at one q-point with its ground state (3 atoms, 9 k-points, 519 empty bands, 150 eV screening cutoff): 3 s on 4 vCPUs (AMD EPYC).", "Our DFT code, DD-RSH-CAM single point, 2 runs (3 atoms, 288 k-points): 14 to 20 s each on 16 vCPUs (AMD EPYC).", "Our DFT code, DD-RSH-CAM's screened stand-in single point with band energies (3 atoms, 288 k-points, bands at 3 k-points): 28 s on 16 vCPUs (AMD EPYC).", "Our DFT code, r²SCAN single point, 2 runs (3 atoms): 4 s (196 k-points) and 5 s (847 k-points) on 4 vCPUs (AMD EPYC).", "Our DFT code, r²SCAN single point with band energies, 4 runs (3 atoms): from 4 s (450 k-points, bands at 6 k-points) to 6 s (450 k-points, bands at 232 k-points) on 4 vCPUs (AMD EPYC), summing to 20 s.", "Our DFT code, HSE06 single point with band energies (3 atoms, 288 k-points, bands at 3 k-points): 19 s on 16 vCPUs (AMD EPYC).", "Our DFT code, HSE06 single point (3 atoms, 288 k-points): 8 s on 16 vCPUs (AMD EPYC).", "Our DFT code, r²SCAN DFPT Γ-point phonons, permittivity and Born charges with their ground state (3 atoms, 847 k-points, 1,372-point k-mesh for the density and further k-points of its own for the field's response): 27 s on 16 vCPUs (AMD EPYC).", "pydefect, finite-size charge corrections, 13 runs: 2 to 3 s each on 4 vCPUs (AMD EPYC), summing to 37 s.", "Its runs, timed or not, include those on the perfect crystal, and the semilocal search for the defect's structures."]}}